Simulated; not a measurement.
{"material": "amorphous Si₅₉Zn₂₂Al₁₉ oxide", "family": "silicate glasses and oxynitrides", "design": {"base": "Si", "second": "Al", "second_percent": 19, "third": "Zn", "third_percent": 22, "fourth": null, "fourth_percent": 0, "nitrogen": 0}, "nominal_atomic_percent": {"Al": 7.08, "O": 62.76, "Si": 21.97, "Zn": 8.19}, "method": "The learned potential PET-MAD-S 1.6 cooled 6 melts of about 100 atoms (starting temperature 3600 to 4300 K) at 79 to 95 K/ps, with its pressure corrected to DFT's, to 45% of their starting temperature, and then to 300 K in a few ps. r²SCAN+rVV10 then relaxed each glass's atoms and volume at 0 K. Springs kept the hot anions from pairing. So fast a quench leaves more disorder than a real glass has, and the composition may really crystallise or unmix. VASP then calculated the cells in r²SCAN+rVV10 at one k-point, without spin. A cell counts as relaxed if no force is over 0.15 eV/Å. A learned potential proposes how the ions follow a strain or a field, and directions in which it slides are pinned. That can leave one cell's modulus a fifth too high. The moduli are Voigt's averages, an upper bound. Neighbours are counted within 1.32 times the cation's usual distance to its three nearest anions, and their means are over the cations. The mean bond length averages each kind of bond's median. The formation energy is from the elements' crystals and molecules, whose runs had their own cutoff and k-meshes, with no correction. The electrons' responses are plain r²SCAN's. The spectrum is of independent electrons on a finer mesh, with the empty bands raised by HSE06's shift. Tauc's line is fitted where α is 30,000 to 200,000 per cm, and no gap is given where it ends well below the cells' lowest transitions. The index is at 633 nm, from ε∞ in a finite field, with that spectrum's dispersion.", "check_against_measurements": {"summary": "Against measurements on dense films and bulk glasses of oxides and oxynitrides, this method's mean error, and its root-mean-square error in a change, were: density 1% low and 5% (45 cases); Young's modulus 18% low and 21% (29 cases); index 1% high and 3% (34 cases); dielectric constant κ 3% low and 37% (76 cases); Tauc gap 13% low and 23% (31 cases, and 1 with no value). Over amorphous materials of all sorts, they were 1% high and 2% for 50 bond lengths, and 1% high and 13% for 53 coordination numbers. No formation energy or thermal conductivity was compared.", "properties": {"density": {"bar": "met", "least_change_taken_as_resolved": "12%"}, "Young's modulus": {"bar": "missed, with an error in a change of 21% (23% among films), against a bar of 11% and 64% for predicting no change", "least_change_taken_as_resolved": "26%"}, "refractive index": {"bar": "missed, with an error in a change of 4.1% among films, against a bar of 3.5% and 19% for predicting no change", "least_change_taken_as_resolved": "7%"}, "dielectric constant κ": {"bar": "missed, with an error in a change of 37% (45% among films), against a bar of 15% and 90% for predicting no change", "least_change_taken_as_resolved": "57%"}, "Tauc gap": {"bar": "missed, with an error in a change of 23%, against a bar of 9% and 39% for predicting no change", "least_change_taken_as_resolved": "26%"}, "mean bond length": {"bar": "missed, with an error in a change of 2.7% among films, against a bar of 2% and 22% for predicting no change", "least_change_taken_as_resolved": "4%"}, "mean coordination number": {"bar": "missed, with an error in a change of 13% (15% among films), against a bar of 10% and 69% for predicting no change", "least_change_taken_as_resolved": "17%"}}}, "density_g_per_cm3": {"mean": 2.865, "standard_error": 0.032, "cells": 6}, "youngs_modulus_gpa": {"mean": 73.513, "standard_error": 3.209, "cells": 6}, "refractive_index": {"mean": 1.564, "standard_error": 0.005, "cells": 4}, "static_dielectric_constant": {"mean": 5.741, "standard_error": 0.206, "cells": 4}, "tauc_gap_ev": {"mean": 4.856, "standard_error": 0.149, "cells": 4}, "mean_coordination": {"mean": 4.04, "standard_error": 0.023, "cells": 6}, "mean_bond_length_angstrom": {"mean": 1.734, "standard_error": 0.003, "cells": 6}, "formation_energy_ev_per_atom": {"mean": -2.762, "standard_error": 0.013, "cells": 6}, "reuss_lower_bound_on_youngs_modulus_gpa": 65.39, "neighbours": {"Al": {"O": {"number": 4.143, "median_distance_angstrom": 1.77}}, "O": {"Al": {"number": 0.463, "median_distance_angstrom": 1.77}, "Si": {"number": 1.404, "median_distance_angstrom": 1.622}, "Zn": {"number": 0.529, "median_distance_angstrom": 2.0}}, "Si": {"O": {"number": 4.0, "median_distance_angstrom": 1.622}}, "Zn": {"O": {"number": 4.061, "median_distance_angstrom": 2.0}}}, "spectrum": {"note": "Near and below the gap it includes the defect states that so fast a quench leaves.", "photon_energy_ev": [3.9, 4.4, 4.9, 5.4, 5.9, 6.4, 6.9, 7.4, 7.9], "epsilon_2": [0.0, 0.002, 0.009, 0.027, 0.11, 0.192, 0.301, 0.476, 0.568]}, "notes_on_the_results": {"remarks": ["HSE06's highest filled and lowest empty levels at Γ, which may be a defect's, lie 4.94, 5.01, 4.80, 4.42 eV apart in the cells. It puts the six levels on each side of the gap 1.31 eV further apart, on average, than r²SCAN does.", "Tauc's line is fitted to the cells' mean r²SCAN spectrum of independent electrons, raised by that much, where α is 30,000 to 200,000 cm⁻¹. α first reaches 10,000 cm⁻¹ at 5.70 eV and 100,000 cm⁻¹ at 7.40 eV.", "The cells' own indices are 1.576, 1.551, 1.563, 1.568, and those cells' mean density is 2.848 g/cm³."]}, "run_times": ["melt and quench on the learned potential PET-MAD-S 1.6 (with VASP's single points, to correct its pressure), 6 runs (97 to 102 atoms): 3,173 to 7,192 s each on 4 vCPUs (AMD EPYC, Intel Xeon).", "r²SCAN+rVV10 relaxation in VASP, 6 runs (97 to 102 atoms): 665 to 2,712 s each on 16 vCPUs (AMD EPYC).", "r²SCAN response to a field in VASP, 4 runs (97 to 102 atoms): 863 to 2,406 s each on 16 vCPUs (AMD EPYC, Intel Xeon).", "r²SCAN response to a field in VASP (again, by damped steps, as the Born charges had missed their sum rule), 3 runs (97 to 102 atoms): 1,910 to 2,730 s each on 16 vCPUs (AMD EPYC).", "r²SCAN+rVV10 force constants in VASP, 4 runs (97 to 102 atoms): 884 to 1,217 s each on 16 vCPUs (AMD EPYC).", "r²SCAN+rVV10 elastic constants in VASP, 6 runs (97 to 102 atoms): 1,546 to 3,375 s each on 16 vCPUs (AMD EPYC).", "HSE06 levels in VASP, 4 runs (97 to 102 atoms): 150 to 351 s each on 16 vCPUs (AMD EPYC).", "r²SCAN optical spectrum in VASP, 4 runs (97 to 102 atoms): 478 to 1,034 s each on 16 vCPUs (AMD EPYC, Intel Xeon)."]}